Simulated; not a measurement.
{"property": "local vibrational modes of a defect", "host": "germanium", "formula": "Ge", "defect": "Al on a site of Ge paired with Bi on a site of Ge", "symbol": "Al_Ge–Bi_Ge", "charge": "0", "space_group_of_the_host": "Fd-3m", "series": ["Local modes of Al on a site of Ge paired with another defect, in germanium", "Local modes of Al_Ge–Bi_Ge in germanium, by charge", "Local modes of Al_Ge–Bi_Ge(0) across hosts"], "method": "Every value is calculated by DFT, and not measured, in the plane-wave PAW program VASP 6.6.1, and is in the meta-GGA r²SCAN unless it's under another method's name. The cell has 64 sites, on the measured lattice (at 298 K, doi:10.1107/S0021889875010965), with a shifted 2×2×2 k-mesh, a cutoff of 500 eV and the PAW files Al, Bi_d_GW and Ge_d. Each run began with a rough one in PBEsol. The form and spin that it starts from were the lowest at this charge in HSE06, in a search of many sites, shapes and spins in our DFT code, on an earlier build, in which this charge is stable for some Fermi levels. That leaves out states whose carrier spreads into the host's bands. Such a search misses a lower form in about 4% of cases. r²SCAN relaxed that start, and moved the light atom (Al#1) by ±0.02 Å along three axes. The other force constants began as the perfect supercell's in r²SCAN, with guessed springs for new bonds. Those that a local mode needs were then calculated, by further moves along it, until at least 95% of it lay along calculated moves. That analysis is by our own code. To compare methods, r²SCAN, the screened hybrid HSE06 and the GGAs PBEsol and RPBE were each set to relax the defect in a cell of 64 sites with one k-point, and to move it there along the highest of those modes, up to three (only the highest of a degenerate set), allowing for a small change in their shape. All keep that one lattice. Each method's own would change its values. There is no dispersion term, spin–orbit coupling, temperature or zero-point expansion of the lattice.", "lab_check": "For modes of heavier atoms, r²SCAN passed a check against 45 measured lines in semiconductors, with none in an oxide. It found no mode for one. Its harmonic values of the rest were 2.0% off on average and 9% at worst, and its changes between defects in one host were 8% off, with the right sign in 269 of the 270 that were over 3%. HSE06 was about 2% off, and PBEsol and RPBE 3 to 4% too low. Over both H and heavier atoms, 45 isotope shifts were 4.6% off. Most of the measured lines were read in abstracts, reviews and tables, and no mode in a gap of the host's bands was among them.", "known_error": "No larger cell was tried in this host. In silicon, a cell of this size with this k-mesh mostly gave wavenumbers up to 3% lower than one of 216 sites, and another structure for H beside Pt or Ag. Harder PAW files at 950 eV changed 115 defects' modes by 0.5% on average and 7% at most. Moving every atom changed three defects' by at most 0.2%. A mode near a band's edge can count as local in one cell and not in another, and one can be missed if it's weakly localised, above all in a gap, or if it lies mostly on a displaced neighbour. Under 1,000 cm⁻¹ HSE06's values, which come from its forces, are now and then rough. ", "definitions": "A local mode here lies outside the perfect crystal's phonon bands (over 1% above their top, or in a gap and 2.5% clear of them), and has at least 30% of its kinetic energy on the light atoms and their neighbours. The defect's other atoms may have modes of their own, which are given apart, and only where they were calculated and lie over 2% above the bands. The point group is that of the atoms within about 3 Å of the defect, to 0.05 Å. Modes that it makes degenerate are given as one, at their mean, since the cell's shape and its k-points can split them, and can lower the point group too. Wavenumbers are harmonic unless they're called anharmonic, and are for each element's commonest isotope. Whether a mode shows in infrared absorption or Raman scattering isn't calculated. A light atom's force constants and own wavenumbers are with every other atom held, along its three principal axes, and aren't lines of a spectrum. Its quartiles are those of the wavenumbers among which its kinetic energy along that axis is shared once all atoms move. Inside the host's bands these are rough, since they rest mostly on the perfect crystal's force constants, and are no sharp lines. A small v is a vacancy.", "structure_in_r²SCAN": {"shape": "One Bi lies on a 4-fold site of Ge, with 1 Al at 2.67 Å and 3 Ge at 2.67 Å. One Al lies on a 4-fold site of Ge, with 3 Ge at 2.42 Å and 1 Bi at 2.67 Å. Those two atoms are 2.67 Å apart.", "point_group": "C3v", "atoms_Å": {"Al#1": "0.000 0.000 0.000", "Ge#2": "-1.594 1.284 -1.284", "Ge#3": "1.284 -1.594 -1.284", "Ge#4": "1.284 1.284 1.594", "Bi#5": "-1.541 -1.541 1.541"}, "largest_force_left_eV/Å": 0.002}, "electrons_in_r²SCAN": {"net_spin_μB": 0, "least_gap_within_one_spin_at_the_k_point_eV": 0.89, "energies_of_other_net_spins_above_it_unrelaxed_with_64_sites_and_one_k_point_eV": {"2 μB": 0.81}}, "top_of_the_host's_phonon_bands_in_r²SCAN": "297 cm⁻¹, from the force constants of a perfect cell of 216 sites.", "local_modes": [{"r²SCAN_wavenumber_cm⁻¹": 398, "degeneracy": 2, "split_in_this_cell_into_cm⁻¹": [398, 397], "lies": "34% above the host's phonon bands", "shares_of_its_kinetic_energy": {"Al#1": 0.77, "Ge#2": 0.07, "Ge#3": 0.07, "Ge#4": 0.07}, "by_method_with_64_sites_and_one_k_point_cm⁻¹": {"r²SCAN": 404, "HSE06": 406, "PBEsol": 394, "RPBE": 407}, "methods'_range_as_%_of_their_mean": 3.1}, {"r²SCAN_wavenumber_cm⁻¹": 319, "degeneracy": 1, "lies": "7% above the host's phonon bands", "motion": "It mainly stretches Bi#5–Al#1.", "shares_of_its_kinetic_energy": {"Al#1": 0.76, "Bi#5": 0.05, "Ge#2": 0.04, "Ge#4": 0.04, "Ge#3": 0.04}, "moves_for_a_longest_of_1": {"Al#1": "0.58 0.58 -0.58", "Ge#2": "0.10 -0.08 0.08", "Ge#3": "-0.08 0.09 0.08", "Ge#4": "-0.08 -0.07 -0.10", "Bi#5": "-0.05 -0.05 0.05"}, "changes_of_bonds_with_those_moves": {"Al#1–Ge#3": -0.37, "Al#1–Ge#2": -0.38, "Al#1–Ge#4": -0.38, "Al#1–Bi#5": 1.09}, "direction_of_Al#1's_move": "0° from a ⟨111⟩ direction", "by_method_with_64_sites_and_one_k_point_cm⁻¹": {"r²SCAN": 308, "HSE06": 310, "PBEsol": 293, "RPBE": 298}, "methods'_range_as_%_of_their_mean": 5.6}], "light_atoms_in_r²SCAN": [{"atom": "Al#1", "neighbours_Å": {"Ge#3": 2.416, "Ge#2": 2.416, "Ge#4": 2.416, "Bi#5": 2.669}, "principal_axes": [{"axis": "0.24 0.55 0.80", "force_constant_eV/Å²": 12.5, "own_wavenumber_cm⁻¹": 356, "quartiles_cm⁻¹": [400, 400, 400]}, {"axis": "0.78 -0.60 0.18", "force_constant_eV/Å²": 12.5, "own_wavenumber_cm⁻¹": 355, "quartiles_cm⁻¹": [400, 400, 400]}, {"axis": "0.58 0.58 -0.58", "force_constant_eV/Å²": 8.59, "own_wavenumber_cm⁻¹": 294, "quartiles_cm⁻¹": [320, 320, 320]}]}], "bonds_by_method_with_64_sites_and_one_k_point_Å": {"mean from Al#1 to Ge#3, Ge#2 and Ge#4": {"r²SCAN": 2.412, "HSE06": 2.414, "PBEsol": 2.413, "RPBE": 2.406}}, "host_crystal": {"primitive_cell_Å": ["0.0000 2.8289 -2.8289", "-2.8285 -2.8288 0.0000", "0.0000 2.8289 2.8289"], "supercell_matrices": {"64 sites": [[2, 4, 2], [2, 0, 2], [2, 0, -2]]}}, "run_times": ["r²SCAN relaxation, force constants and local modes, in VASP, in the small cell, on a 2×2×2 k-mesh (64 atoms): 3,690 s on 32 vCPUs (AMD EPYC).", "r²SCAN relaxation and displacements, in VASP, in the small cell (64 atoms): 1,345 s on 16 vCPUs (Intel Xeon).", "HSE06 relaxation and displacements, in VASP, in the small cell (64 atoms): 3,089 s on 32 vCPUs (Intel Xeon).", "PBEsol relaxation and displacements, in VASP, in the small cell (64 atoms): 705 s on 16 vCPUs (Intel Xeon).", "RPBE relaxation and displacements, in VASP, in the small cell (64 atoms): 690 s on 16 vCPUs (Intel Xeon).", "r²SCAN single point at another spin, in VASP, in the small cell (64 atoms): 201 s on 32 vCPUs (AMD EPYC)."]}